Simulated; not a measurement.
{"material": "amorphous Si₀.₆Al₀.₄O₁.₈ on Ge", "family": "amorphous insulators on silicon, germanium and other cubic channels", "design": {"channel": "Ge", "host": "Si", "guest": "Al", "share": 0.4, "nitrogen": 0}, "what": "band alignment of amorphous Si₀.₆Al₀.₄O₁.₈ and Ge(001), as the mean of 10 stacks", "method": "A stack is periodic, with two abrupt interfaces on Ge(001), and has no native oxide, interlayer, hydrogen or fixed charge. The insulator has just enough extra anions to take the electrons of the faces' cut bonds. The insulator was melted and quenched between the faces by the learned potential PET-MAD, with every mass set to 25 u, under restraints that keep the channel whole, its back bonds free of anions, the anions apart and the film unpolarised. Then r²SCAN relaxed it for up to about eight steps at one k-point, with the channel's inner planes held, and lined up the two sides by the potentials at their atoms. The insulator's edges are medians over 6 cells of the glass alone, which PET-MAD quenched and r²SCAN relaxed. They are from PBE0 with 1/ε∞ of exact exchange, in one snapshot of PET-MAD's zero-point and 300 K vibrations. The channel's edges are HSE06's at r²SCAN's lattice, with the valence edge raised as spin–orbit coupling raises r²SCAN's. The code is our DFT code, but for the channel's lattice and spin–orbit shift and the glass's ε∞, which are VASP's. The optical permittivity is from r²SCAN in VASP.", "check_against_measurements": {"summary": "This method failed its check, against internal photoemission from one group on 12 channels and photoemission from seven groups on silicon. Between channels, a change in the insulator's conduction edge over the channel's valence edge was 0.68 eV off (root mean square), where 0.5 was allowed and predicting no change gives 0.70. A change of insulator was 0.69 eV off for electrons, against 0.64, and 0.87 for holes, against 0.92. Without silica, both were about twice as far off as predicting no change. Against internal photoemission, the conduction edges of insulators other than silica lay 0.5 eV too low on silicon, on average, and 0.5 eV too high on germanium. Barriers for holes were 0.7 eV too high on average, and Al₂O₃'s and HfO₂'s on silicon 0.9 to 2.3 eV too high. Nine of the alloy channels weren't compared, SiGe among them. The channel's gap, which the barrier for electrons subtracts, is unchecked, as are the density, the permittivity and the bonds.", "properties": {}}, "caveats": ["The potential feels no long-range field, and it sets where the ions near the interface end up, and so the interface's dipole. Melting eight pairs again in r²SCAN moved their mean barriers by up to 0.7 eV, and the standard errors leave that out.", "A stack has a gap if r²SCAN gives it over 0.3 eV at its one k-point. The others are averaged in, and the mean is unsound if they are the majority.", "By our own rule, a cell is partly crystallised if its cations' strongest Bragg peak is over half a perfect crystal's. Glassy ones have 0.15 to 0.4 of it, and some lie between.", "The hybrid's gaps of these glasses can miss those of real films by about 2 eV either way. Silica's is 9.9 eV against a measured 8.9 (Afanas'ev and Stesmans, 2000)."], "percent_of_stacks_with_a_gap": 70.0, "channel_gap_ev": 0.618, "values": {"electron_barrier_ev": 4.495, "hole_barrier_ev": 3.595, "insulator_gap_ev": 8.708, "density_g_cm3": 2.327, "optical_permittivity": 2.228}, "standard_errors_of_sampling": {"electron_barrier_ev": 0.182, "hole_barrier_ev": 0.188, "insulator_gap_ev": 0.133, "density_g_cm3": 0.031, "optical_permittivity": 0.021}, "standard_deviation_between_stacks_ev": 0.544, "with_the_glass_edges_from": {"r2scan": {"electron_barrier_ev": 3.362, "hole_barrier_ev": 1.07}, "hse06": {"electron_barrier_ev": 3.599, "hole_barrier_ev": 1.947}, "dielectric_dependent_pbe0_at_rest": {"electron_barrier_ev": 4.603, "hole_barrier_ev": 3.78}}, "partly_crystallised_but_counted_with_the_rest": {"stacks": "0 of 10", "cells_of_the_glass": "0 of 6"}, "definitions": "The barrier for holes is the channel's valence edge less the insulator's, and that for electrons is the insulator's conduction edge less the channel's. By our own rule, the glass's valence edge passes over one filled level for every 20 anions, which in oxides usually puts it 0.2 to 0.7 eV under the highest, and with nitrogen can put it further. Its conduction edge passes over up to as many empty levels that are spread over fewer than ten atoms.", "run_times": ["r²SCAN and HSE06 on the channel's crystal in our DFT code (8 atoms): 44 s on 16 vCPUs (Intel Xeon).", "melt, quench and vibrations of the glass with PET-MAD, 6 runs (112 atoms): 2,626 to 3,510 s each on 4 vCPUs (AMD EPYC).", "r²SCAN relaxation of the glass in our DFT code, 6 runs (112 atoms): 91 to 248 s each on 16 vCPUs (AMD EPYC, Intel Xeon).", "levels of the glass in our DFT code, once with HSE06 and twice with dielectric-dependent PBE0, 6 runs (112 atoms): 170 to 353 s each on 16 vCPUs (AMD EPYC, Intel Xeon).", "melt and quench of the insulator on the channel with PET-MAD, 10 runs (244 atoms): 674 to 1,602 s each on 16 vCPUs (AMD EPYC, Intel Xeon).", "r²SCAN relaxation of the stack in our DFT code, 10 runs (244 atoms): 196 to 440 s each on 16 vCPUs (AMD EPYC, Intel Xeon)."]}